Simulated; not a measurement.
{"formula": "Ba4SrTa3O12", "space_group": "Im-3m", "property": "electric field gradients and quadrupole couplings", "method": {"name": "r²SCAN", "program": "dft", "known_error": "In our tests on 74 crystals, 83 quadrupole couplings of various elements lay typically 10% from the measured ones, and within 25% four times in five, though small ones can be far off."}, "notes": ["The gradients are for atoms at rest. Vzz is the tensor's principal value of largest size. A coupling is the size of eQVzz/h, for the isotope's tabulated quadrupole moment Q (Stone, IAEA, INDC(NDS)-0833, 2021). A site's number counts its element's sites in the structure's order.", "Spin–orbit coupling is left out, which can move the gradients at and beside Ta. In our tests it moved some heavy elements' by next to nothing, and Bi's in Bi₂Se₃ by over half."], "caution": "Some of these results are doubtful; see the notes after them.", "values": {"sites": {"Ba": {"Vzz_1e21_V_per_m2": 3.46, "asymmetry": 0.0, "isotope": "137Ba", "quadrupole_coupling_size_MHz": 19.7, "highest_NQR_line_MHz": 9.87}, "Sr": {"Vzz_1e21_V_per_m2": 0.0}, "Ta": {"Vzz_1e21_V_per_m2": -71.2, "asymmetry": 0.0, "isotope": "181Ta", "quadrupole_coupling_size_MHz": 5459, "highest_NQR_line_MHz": 1170}, "O1": {"Vzz_1e21_V_per_m2": 3.62, "asymmetry": 0.0, "Vzz_axis": "along ⟨100⟩ (towards a neighbouring Ta)", "isotope": "17O", "quadrupole_coupling_size_MHz": 2.24, "highest_NQR_line_MHz": 0.671}, "O2": {"Vzz_1e21_V_per_m2": -4.89, "asymmetry": 0.0, "Vzz_axis": "along ⟨100⟩ (towards a neighbouring Ta)", "isotope": "17O", "quadrupole_coupling_size_MHz": 3.03, "highest_NQR_line_MHz": 0.909}}}, "structure": {"cell": {"a": 8.422}, "sites": [["Ba", "8c", 0.25, 0.25, 0.25], ["Sr", "2a", 0, 0, 0], ["Ta", "6b", 0, 0.5, 0.5], ["O", "12d", 0.25, 0, 0.5], ["O", "12e", 0.2738, 0, 0]], "relaxed_in": "r²SCAN", "starting_structure": "a calculated one from the Alexandria database"}, "ground_state": {"method": "r²SCAN", "program": "dft", "energy_above_hull_meV_per_atom": 78, "magnetic_order": "none"}, "notes_on_the_results": {"notes": ["By Löwdin's projections, O1's p orbital along the axis of Vzz holds 1.61 electrons, and the two across it 1.69 each on average; O2's p orbital along the axis of Vzz holds 1.69 electrons, and the two across it 1.63 each on average. These counts move charge from anions to cations, so they compare only between sites with like neighbours, and to about 0.03 electron. In our tests an imbalance of under 0.2 electron followed the gradient poorly.", "At Ba and Ta, a coarser mesh of k-points may change the gradient by up to a quarter, or by 0.04 × 10²¹ V/m² where it is small.", "The remaining notes are on the crystal's structure and ground state.", "The ground state's Fermi level lies about 0.3 eV above a gap of about 3.5 eV, with 1 electron between them for every 20 atoms. A functional without exact exchange, or a high symmetry, can spread out a carrier that the real crystal traps."]}, "run_times": {"this_property": ["r²SCAN single point with electric field gradients (20 atoms, 9×9×9 k-mesh): 8 s on 16 vCPUs (Intel Xeon).", "r²SCAN single point with electric field gradients (20 atoms, 7×7×7 k-mesh): 25 s on 4 vCPUs (Intel Xeon).", "r²SCAN single point (20 atoms, 7×7×7 k-mesh, spin-polarised): 29 s on 16 vCPUs (Intel Xeon).", "Together these used 12 vCPU-minutes."]}}